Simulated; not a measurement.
{"formula": "PdSe4S2Br2", "space_group": "P-1", "property": "relaxed structure and formation energy", "method": {"name": "r²SCAN+rVV10", "program": "dft", "known_error": "On crystals of molecules or chains in our tests, it missed measured formation enthalpies by 0.07 eV per atom and volumes by 3% on average. Its competing phases and elements may have used any of our builds. Put on one zero, their energies agreed within 0.13 meV per atom in nine of ten, but about one magnetic run in fifty ended in another state."}, "notes": ["The hull is built from a list of measured and predicted phases of these elements, in the same method. Most of those were relaxed by a learned potential and then loosely by DFT, which in a few left the potential's cell as it was.", "In our tests the cohesive energies of 22 transition metals missed by 0.4 eV per atom on average, and a compound carries its elements' errors in proportion.", "A label such as Se1 counts that element's sites, in the structure's order.", "Our list of phases has no other structure of this formula, so none was compared."], "caution": "Some of these results are doubtful; see the notes after them.", "values": {"formation_energy_eV_per_atom": -0.144, "energy_above_hull_meV_per_atom": 28, "cohesive_energy_eV_per_atom": 2.85, "band_gap_eV": 1.07, "gap_is_direct": true, "least_direct_gap_eV": 1.07, "density_g_per_cm3": 4.53, "volume_Å3_per_atom": 26.3, "magnetic_order": "none", "dimensions_of_bonding": 1, "is_polar": false, "nearest_neighbours_Å": {"Se–S": 2.2, "Pd–Se": 2.41, "Pd–Br": 2.46}, "neighbours": {"Pd": "2 Se at 2.41 Å and 4 Br (2 at 2.46 and 2 at 3.49 Å) [PdSe₂Br₂ square, angles 84 to 96°]", "Se1": "1 S at 2.20 Å and 1 Se at 2.40 Å (S–Se–Se 98°)", "Se2": "1 S at 2.26 Å, 1 Se at 2.40 Å and 1 Pd at 2.41 Å", "S": "2 Se at 2.20 and 2.26 Å (101° apart)", "Br": "2 Pd at 2.46 and 3.49 Å (91° apart)"}, "shortest_distances_of_other_pairs_Å": {"Pd–S": 3.54}, "lowest_mixture_of_other_formulas": [{"formula": "PdSe8Br2", "space_group": "Pbca", "share_of_atoms": 0.407, "formation_energy_eV_per_atom": -0.142, "structure_is_by_analogy": true}, {"formula": "PdSe2Br2", "space_group": "C2/m", "share_of_atoms": 0.37, "formation_energy_eV_per_atom": -0.31, "structure_is_by_analogy": true}, {"formula": "S", "share_of_atoms": 0.222}], "energy_above_that_mixture_meV_per_atom": 28}, "structure": {"cell": {"a": 4.294, "b": 7.616, "c": 8.101, "alpha": 64.29, "beta": 83.46, "gamma": 83.99}, "sites": [["Pd", "1a", 0, 0, 0], ["Se", "2i", 0.1492, 0.2321, 0.4816], ["Se", "2i", 0.1811, 0.7316, 0.2736], ["S", "2i", 0.0448, 0.5115, 0.7482], ["Br", "2i", 0.3946, 0.8591, 0.8392]], "relaxed_in": "r²SCAN+rVV10", "before_relaxation": {"source": "a calculated one, made by putting other elements into a structure from the Materials Project or the Crystallography Open Database and relaxing it with the learned potential PET-OMat", "space_group": "P-1", "cell": {"a": 5.116, "b": 8.163, "c": 8.43, "alpha": 61.44, "beta": 75.99, "gamma": 85.14}, "sites": [["Pd", "1a", 0, 0, 0], ["Se", "2i", 0.1315, 0.258, 0.471], ["Se", "2i", 0.1632, 0.7443, 0.2537], ["S", "2i", 0.0335, 0.5016, 0.7399], ["Br", "2i", 0.3799, 0.9278, 0.8037]]}}, "notes_on_the_results": {"notes": ["DFT reaches this structure both by itself and after a learned potential has taken the relaxation's first steps. No distortion of lower symmetry was looked for, except any that an order of spins or orbitals brings, so the crystal may be unstable against one.", "The crystal's relaxation moved far from the starting structure.", "Through its 4 Br, Pd shares edges with 2 Pd. That count leaves out Se and S.", "The strongest bonds, judged by their lengths, form chains, and the shortest contact between those is Se–Br at 3.35 Å.", "The formation energy is relative to fcc Pd (ferromagnetic in r²SCAN+rVV10, unlike the real metal; the moments lower that metal by about 10 meV per Pd atom), trigonal Se, orthorhombic S₈ and solid Br₂.", "No moments survive from a start with parallel spins.", "The band gap is direct, at the zone-boundary point k = (0.5, 0.5, 0.5). Here k is in the reciprocal axes of the conventional cell.", "In our tests on compounds of Rh, Ir, Pd, Pt or Au with oxygen or a halogen, so narrow a gap in r²SCAN+rVV10 was typically 45 to 65% narrower than HSE06's, which may itself be too wide."]}, "run_times": {"relaxation_and_ground_state": ["The learned potential PET-MAD, first guess at the structure, which DFT may not use (9 atoms): 12 s on 4 vCPUs (Intel Xeon).", "r²SCAN+rVV10 single point, 2 runs (9 atoms, 45 k-points, spin-polarised): 11 to 12 s each on 16 vCPUs (Intel Xeon).", "r²SCAN+rVV10 relaxation, 5 runs (9 atoms): from 4 s (48 k-points, 2 steps) to 23 s (45 k-points, 12 steps) on 16 vCPUs, summing to 60 s.", "r²SCAN+rVV10 single point with band energies (9 atoms, 48 k-points, bands at 171 k-points): 8 s on 16 vCPUs (Intel Xeon).", "r²SCAN+rVV10 single point with band energies (9 atoms, 48 k-points, bands at 38 k-points): 18 s on 4 vCPUs (Intel Xeon).", "Together these used 26 vCPU-minutes."]}}